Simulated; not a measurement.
{"formula": "PtGa8O8", "space_group": "Fm-3m", "property": "electric field gradients and quadrupole couplings", "method": {"name": "r²SCAN", "program": "dft", "known_error": "In our tests on 74 crystals, 83 quadrupole couplings of various elements lay typically 10% from the measured ones, and within 25% four times in five, though small ones can be far off."}, "notes": ["The gradients are for atoms at rest. Vzz is the tensor's principal value of largest size. A coupling is the size of eQVzz/h, for the isotope's tabulated quadrupole moment Q (Stone, IAEA, INDC(NDS)-0833, 2021). A site's number counts its element's sites in the structure's order.", "Spin–orbit coupling is left out, which can move the gradients at and beside Pt. In our tests it moved some heavy elements' by next to nothing, and Bi's in Bi₂Se₃ by over half.", "The remaining notes are on the crystal's structure and ground state.", "In our tests on compounds of Rh, Ir, Pd, Pt or Au with oxygen or a halogen, the gap in r²SCAN was typically 30 to 50% narrower than HSE06's, which may itself be too wide.", "With spin–orbit coupling a gap in r²SCAN is usually too narrow, so it needn't be nearer the real one than the gap without."], "values": {"sites": {"Pt": {"Vzz_1e21_V_per_m2": 0.0}, "Ga1": {"Vzz_1e21_V_per_m2": 0.0}, "Ga2": {"Vzz_1e21_V_per_m2": -9.95, "asymmetry": 0.0, "Vzz_axis": "along ⟨100⟩", "isotope": "69Ga", "quadrupole_coupling_size_MHz": 41.2, "highest_NQR_line_MHz": 20.6}, "O": {"Vzz_1e21_V_per_m2": 4.32, "asymmetry": 0.0, "isotope": "17O", "quadrupole_coupling_size_MHz": 2.67, "highest_NQR_line_MHz": 0.802}}}, "structure": {"cell": {"a": 9.405}, "sites": [["Pt", "4a", 0, 0, 0], ["Ga", "8c", 0.25, 0.25, 0.25], ["Ga", "24e", 0.2573, 0, 0], ["O", "32f", 0.364, 0.364, 0.364]], "relaxed_in": "r²SCAN", "starting_structure": "a guess, made by putting other elements into another crystal's structure, and relaxing or resizing it with learned potentials"}, "ground_state": {"method": "r²SCAN", "program": "dft", "energy_above_hull_meV_per_atom": 1, "magnetic_order": "none"}, "notes_on_the_results": {"notes": ["By Löwdin's projections, Ga2's p orbital along the axis of Vzz holds 0.66 electrons, and the two across it 0.41 each on average. These counts move charge from anions to cations, so they compare only between sites with like neighbours, and to about 0.03 electron. In our tests such counts followed large changes of a gradient, but not always those of about 10%."]}, "run_times": {"this_property": ["r²SCAN single point with electric field gradients (17 atoms, 6×6×6 k-mesh): 12 s on 4 vCPUs (AMD EPYC).", "r²SCAN single point (17 atoms, 6×6×6 k-mesh): 13 s on 4 vCPUs (AMD EPYC).", "Together these used 1.7 vCPU-minutes."]}}